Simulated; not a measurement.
{"formula": "PdPt3Cu2", "space_group": "P-3m1", "property": "surface energy and work function", "of": {"face": "(1 0 -1 1)", "terminations": ["3 Pt, with PdCu2 at 1.16 Å beneath it as cut", "PdCu2, with 3 Pt at 1.16 Å beneath it as cut"]}, "method": {"name": "r²SCAN on a slab", "program": "dft", "known_error": "In our r²SCAN tests on four faces of Fe and Ni, work functions were 0.25 to 1.0 eV too low, and Fe's mean surface energy matched measurement; other magnets' are untested."}, "notes": ["The slab was started in the crystal's magnetic order, and no other was tried at the face.", "The surface stress is rough: in our test on one face of a metal, it went from 0.8 to 1.9 N/m with the mesh and the thickness.", "The moments are sizes, for each element's outermost atoms, however deep those lie. Each is within a sphere whose radius is about 0.4 of its atom's shortest bond, so a change in that bond at the face changes the value by that alone.", "The slab's two sides differ, so its energy and stress are their means, and any pair of numbers is in the order of the terminations.", "The slab is bare and stoichiometric. A learned potential (PET-OMat) chose its cut and starting positions, from which r²SCAN relaxed it, with its middle held. A reconstruction may have been missed, and no other thickness was tried.", "The values leave out spin–orbit coupling."], "caution": "The crystal's structure or ground state is in some doubt; see the notes after the results.", "structure": {"cell": {"a": 2.727, "c": 13.155}, "sites": [["Pd", "1a", 0, 0, 0], ["Pt", "1b", 0, 0, 0.5], ["Pt", "2d", "1/3", "2/3", 0.1785], ["Cu", "2d", "1/3", "2/3", 0.6614]], "relaxed_in": "r²SCAN", "starting_structure": "a calculated one from the Open Quantum Materials Database", "slab": {"atoms": 30, "thickness_A": 11.6, "surface_cell": {"a": 2.73, "b": 13.43, "gamma": 84.2}}}, "values": {"mean_surface_energy_J_per_m2": 2.04, "work_function_eV": [5.27, 4.93], "mean_tensile_surface_stress_averaged_over_directions_N_per_m": 1.5, "outer_atoms_move_out_from_slab_middle_A": [{"Pt": -0.12}, {"Cu": -0.36, "Pd": -0.04}], "moment_within_spheres_of_topmost_atoms_μB": [{"Pd": 0.25}, {"Pd": 0.19}], "their_moment_within_spheres_in_the_crystal_μB": [{"Pd": 0.34}, {"Pd": 0.34}]}, "ground_state": {"method": "r²SCAN", "program": "dft", "energy_above_hull_meV_per_atom": 7, "magnetic_order": "ferromagnetic", "kind_of_order_is_decided_in_this_method": false}, "notes_on_the_results": {"notes": ["The cut breaks 16.5 Pt–Cu (2.63 to 2.64 Å), 16.5 Pt–Pt (2.73 Å), 11.0 Cu–Cu (2.73 Å), 8.2 Pd–Pt (2.83 Å) and 5.5 Pd–Pd (2.73 Å) bonds per nm², for the two new faces together.", "Another cut of this face gives 2.02 J/m².", "The remaining notes are on the crystal's structure and ground state.", "The magnetic order is undecided, since the lowest states are too close to rank with confidence. DFT often gives a metal weak moments that the real one lacks, so this one's may not be real."]}, "run_times": {"this_property": ["The learned potential PET-OMat, first guess at the structure, which DFT may not use (6 atoms): 7 s on 4 vCPUs (AMD EPYC).", "The learned potential PET-OMat, screening and relaxations of candidate slabs, 3 runs (at most 96 atoms): from 33 s (1 face) to 3.0 min (14 faces) on 16 vCPUs, summing to 4.2 min.", "r²SCAN relaxation in a fixed cell, 7 runs (spin-polarised, cell with vacuum): from 10 s (6 atoms, 196 k-points, 3 steps) to 6.9 min (60 atoms, 28 k-points, 4 steps) on 16 vCPUs, summing to 18 min.", "r²SCAN single point, 3 runs (6 atoms): from 16 s (2,000 k-points) to 52 s (400 k-points, spin-polarised, cell with vacuum) on 4 vCPUs, summing to 98 s.", "r²SCAN single point, 8 runs (spin-polarised): from 19 s (6 atoms, 2,000 k-points) to 8.9 min (60 atoms, 60 k-points, cell with vacuum) on 16 vCPUs, summing to 25 min.", "Together these used 13 vCPU-hours.", "These runs were for 5 cuts of its faces together."]}}